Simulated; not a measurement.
{"formula": "CaGe2", "space_group": "P-3m1", "property": "relaxed structure and formation energy", "method": {"name": "r²SCAN", "program": "dft", "known_error": "On alloys and other crystals with few anions or none in our tests, it missed measured formation enthalpies by 0.05 eV per atom and volumes by 1.5% on average. Its competing phases and elements may have used one too. Put on one zero, their energies agreed within 0.13 meV per atom in nine of ten, but about one magnetic run in fifty ended in another state."}, "notes": ["A learned potential took the relaxation's first steps, and DFT finished it. No distortion of lower symmetry was looked for, except any that an order of spins or orbitals brings, so the crystal may be unstable against one.", "The hull is built from a list of measured and predicted phases of these elements, in the same method. Most of those were relaxed by a learned potential and then loosely by DFT, which in a few left the potential's cell as it was.", "The states at the Fermi level are averaged over about 0.1 eV.", "A label such as Ca1 counts that element's sites, in the structure's order.", "The formation energy is relative to fcc Ca and diamond Ge."], "caution": "Some of these results are doubtful; see the notes after them.", "structure": {"cell": {"a": 3.986, "c": 20.63}, "sites": [["Ca", "2c", 0, 0, 0.1198], ["Ca", "2d", "1/3", "2/3", 0.3733], ["Ge", "2c", 0, 0, 0.2729], ["Ge", "2d", "1/3", "2/3", 0.2198], ["Ge", "2d", "1/3", "2/3", 0.5266], ["Ge", "2d", "1/3", "2/3", 0.9751]], "relaxed_in": "r²SCAN", "before_relaxation": {"source": "a calculated one from the Open Quantum Materials Database", "space_group": "P-3m1", "cell": {"a": 4.022, "c": 20.652}, "sites": [["Ca", "2c", 0, 0, 0.118], ["Ca", "2d", "1/3", "2/3", 0.3723], ["Ge", "2c", 0, 0, 0.2714], ["Ge", "2d", "1/3", "2/3", 0.2171], ["Ge", "2d", "1/3", "2/3", 0.5272], ["Ge", "2d", "1/3", "2/3", 0.9749]]}}, "values": {"formation_energy_eV_per_atom": -0.558, "energy_above_hull_meV_per_atom": 0, "cohesive_energy_eV_per_atom": 3.84, "band_gap_eV": 0.0, "states_at_fermi_level_per_eV_per_atom": 0.13, "unenhanced_sommerfeld_coefficient_mJ_per_K2_per_mol_of_atoms": 0.3, "density_g_per_cm3": 4.34, "volume_Å3_per_atom": 23.66, "magnetic_order": "none", "dimensions_of_bonding": 3, "is_polar": false, "nearest_neighbours_Å": {"Ge–Ge": 2.52, "Ca–Ge": 3.02}, "neighbours": {"Ca1": "7 Ge (3 at 3.02, 3 at 3.09 and 1 at 3.16 Å) [3 more Ge at 3.77 Å]", "Ca2": "8 Ge at 3.09 to 3.17 Å", "Ge1": "3 Ge at 2.55 Å and 4 Ca (3 at 3.10 and 1 at 3.16 Å)", "Ge2": "3 Ge at 2.55 Å and 4 Ca (3 at 3.09 and 1 at 3.17 Å)", "Ge3": "3 Ge at 2.55 Å and 4 Ca (3 at 3.09 and 1 at 3.16 Å)", "Ge4": "3 Ge at 2.52 Å and 3 Ca at 3.02 Å"}, "shortest_distances_of_other_pairs_Å": {"Ca–Ca": 3.99}, "lowest_mixture_of_other_formulas": [{"formula": "Ca3Ge4", "space_group": "P6_3/m", "share_of_atoms": 0.778, "formation_energy_eV_per_atom": -0.66, "structure_is_from": "the Materials Project"}, {"formula": "Ge", "share_of_atoms": 0.222}], "energy_above_that_mixture_meV_per_atom": -45}, "notes_on_the_results": {"notes": ["Another structure of this formula, one from the Materials Project in space group R-3m, lies 2 meV per atom below the crystal, which counts as a tie, and has nearly the same volume.", "No moments survive from a start with parallel spins.", "Its electrons could fill whole bands, but these overlap the next by at least 0.73 eV."]}, "run_times": {"relaxation_and_ground_state": ["r²SCAN single point, 3 runs (12 atoms): from 10 s (36 k-points, spin-polarised) to 20 s (144 k-points, spin-polarised, light settings) on 4 vCPUs (AMD EPYC), summing to 44 s.", "r²SCAN single point (12 atoms, 441 k-points): 11 s on 16 vCPUs (AMD EPYC).", "r²SCAN relaxation (12 atoms, 162 k-points, 5 steps): 11 s on 16 vCPUs (AMD EPYC).", "r²SCAN single point with band energies, 2 runs (12 atoms, 200 k-points): 19 s (bands at 115 k-points) and 19 s (bands at 341 k-points) on 16 vCPUs (AMD EPYC).", "r²SCAN single point with band energies, 2 runs (12 atoms, 200 k-points): 21 s (bands at 24 k-points) and 24 s (bands at 12 k-points) on 4 vCPUs (AMD EPYC).", "Together these used 22 vCPU-minutes."]}}